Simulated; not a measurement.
{"formula": "ZnPt2AuO6", "space_group": "Cmmm", "property": "relaxed structure and formation energy", "method": {"name": "r²SCAN", "program": "our DFT code", "known_error": "On oxides and halides in our tests, it missed measured formation enthalpies by 0.07 eV per atom and volumes by 1% on average. Its competing phases and elements may have used any of our builds. Put on one zero, their energies agreed within 0.13 meV per atom in nine of ten, but about one magnetic run in fifty ended in another state."}, "notes": ["A learned potential took the relaxation's first steps, and DFT finished it. No distortion of lower symmetry was looked for, except any that an order of spins or orbitals brings, so the crystal may be unstable against one.", "The values with spin–orbit coupling rest on a further run, with no atom moved. All the others leave it out. In our tests on six compounds, our DFT code and VASP differed by 0.01 eV per atom on average in the coupling's effect on the formation energy.", "The hull is built from a list of measured and predicted phases of these elements, in the same method. Most of those were relaxed by a learned potential and then loosely by DFT, which in a few left the potential's cell as it was.", "In our tests the cohesive energies of 22 transition metals missed by 0.4 eV per atom on average, and a compound carries its elements' errors in proportion.", "The states at the Fermi level are averaged over about 0.1 eV.", "A label such as O1 counts that element's sites, in the structure's order.", "The formation energy is relative to hcp Zn, fcc Pt, fcc Au and O₂ molecules.", "Our list of phases has no other structure of this formula, so none was compared."], "structure": {"cell": {"a": 7.059, "b": 10, "c": 3.295}, "sites": [["Zn", "2a", 0, 0, 0], ["Pt", "4f", 0.25, 0.25, 0.5], ["Au", "2b", 0.5, 0, 0], ["O", "4j", 0, 0.1472, 0.5], ["O", "8p", 0.211, 0.3685, 0]], "relaxed_in": "r²SCAN", "before_relaxation": {"source": "a calculated one, made by putting other elements into a structure from the Materials Project or the Crystallography Open Database and relaxing it with the learned potential PET-OMat", "space_group": "Cmmm", "cell": {"a": 7.256, "b": 10.151, "c": 3.242}, "sites": [["Zn", "2a", 0, 0, 0], ["Pt", "4f", 0.25, 0.25, 0.5], ["Au", "2b", 0.5, 0, 0], ["O", "4j", 0, 0.1485, 0.5], ["O", "8p", 0.2128, 0.3699, 0]]}}, "values": {"formation_energy_eV_per_atom": -0.67, "energy_above_hull_meV_per_atom": 72, "cohesive_energy_eV_per_atom": 4.0, "band_gap_eV": 0.0, "states_at_fermi_level_per_eV_per_atom": 0.25, "unenhanced_sommerfeld_coefficient_mJ_per_K2_per_mol_of_atoms": 0.59, "density_g_per_cm3": 10.69, "volume_Å3_per_atom": 11.63, "magnetic_order": "none", "formation_energy_with_spin_orbit_eV_per_atom": -0.689, "band_gap_with_spin_orbit_eV": 0.0, "states_at_fermi_level_with_spin_orbit_per_eV_per_atom": 0.28, "dimensions_of_bonding": 3, "is_polar": false, "nearest_neighbours_Å": {"Au–O": 1.99, "Pt–O": 2.04, "Zn–O": 2.21}, "neighbours": {"Zn": "8 O (4 at 2.21 and 4 at 2.43 Å) [ZnO₈ cube]", "Pt": "6 O (2 at 2.04 and 4 at 2.05 Å) [PtO₆ octahedron, angles 73 to 107°]", "Au": "4 O at 1.99 Å [AuO₄ square, angles 83 to 97°]", "O1": "2 Pt at 2.04 Å and 2 Zn at 2.21 Å", "O2": "1 Au at 1.99 Å, 2 Pt at 2.05 Å and 1 Zn at 2.43 Å"}, "shortest_distances_of_other_pairs_Å": {"Zn–Zn": 3.3, "Pt–Pt": 3.3, "Au–Au": 3.3, "Zn–Pt": 3.48, "Pt–Au": 3.48, "Zn–Au": 3.53}, "lowest_mixture_of_other_formulas": [{"formula": "PtO2", "space_group": "Pnnm", "share_of_atoms": 0.5, "formation_energy_eV_per_atom": -0.625, "structure_is_from": "the Materials Project"}, {"formula": "ZnAu2O4", "space_group": "C2/m", "share_of_atoms": 0.233, "formation_energy_eV_per_atom": -0.609, "structure_is_from": "our own calculations"}, {"formula": "Zn2PtO4", "space_group": "P4_322", "share_of_atoms": 0.233, "formation_energy_eV_per_atom": -1.233, "structure_is_by_analogy": true}, {"formula": "Au", "share_of_atoms": 0.033}], "energy_above_that_mixture_meV_per_atom": 72}, "notes_on_the_results": {"notes": ["Through its 8 O, Zn shares edges with 2 Zn, 8 Pt and 2 Au. Through its 6 O, Pt shares edges with 4 Zn and 2 Pt, and corners with 2 Pt (Pt–O–Pt 120°) and 4 Au. Through its 4 O, Au shares edges with 2 Zn, and corners with 8 Pt.", "No lower state came from starting with parallel or opposed spins."]}, "run_times": {"relaxation_and_ground_state": ["The learned potential PET-MAD, first guess at the structure, which DFT may not use (10 atoms): 12 s on 4 vCPUs (Intel Xeon).", "Our DFT code, r²SCAN single point, 16 runs: from 6 s (10 atoms, 144 k-points, spin-polarised, light settings) to 51 s (20 atoms, 72 k-points, spin-polarised, light settings) on 4 vCPUs, summing to 4.2 min.", "Our DFT code, r²SCAN relaxation (10 atoms, 300 k-points, 7 steps): 9 s on 16 vCPUs (AMD EPYC).", "Our DFT code, r²SCAN single point with band energies (10 atoms, 384 k-points, bands at 312 k-points): 29 s on 4 vCPUs (Intel Xeon Platinum 8488C).", "Our DFT code, r²SCAN single point with density of states (10 atoms, 150 k-points, 1,200-point k-mesh for the density of states): 16 s on 4 vCPUs (Intel Xeon 6975P-C).", "Our DFT code, r²SCAN+SOC single point with density of states (10 atoms, 150 k-points, 1,200-point k-mesh for the density of states): 3 s on one H100 GPU.", "Together these used 23 vCPU-minutes and 3 s of an H100."]}}